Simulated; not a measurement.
{"material": "amorphous SiO₂/largely crystalline HfO₂ with an oxide layer of 50% Ag and 50% Tl", "family": "dipole layers between amorphous silica and largely crystalline hafnia", "design": {"dopant": "Ag", "codopant": "Tl", "share": 50}, "added_cations_1e14_per_cm2": {"Ag": 3.63, "Tl": 3.63}, "method": "Learned potentials made this structure. NEP89 quenched the two films, and PET-MAD relaxed them, and then, with every mass set to 25 u, melted the middle of the stack at 5000 K, held it at 3200 K for 4.5 ps, cooled it to 1400 K in 9 ps and then to 100 K, and relaxed it. r²SCAN at 500 eV (PAW, Γ point, dipole correction) then relaxed it for up to 12 steps, towards 0.12 eV/Å. Atoms tagged 0 stayed where the potentials put them, and those tagged 2 moved as one body. The undoped stacks' and crystalline oxides' values were calculated beforehand in the DFT code, with the same PAW files. A threshold shift is the vacuum step of a blank, which is the same stack with a layer of HfO₂, less this stack's.", "check_against_measurements": "This method missed its check: for six elements, differences between mean shifts were 0.32 V off, where 0.25 was allowed and predicting no change gives 0.44. That supports a large change's direction, and not its size. The other quantities are unchecked. No measured shift was compared for Ag. No measured shift was compared for Tl.", "limits": "There is no silicon channel, gate metal or fixed charge, and the layer was put at the interface by hand. The potentials have no explicit long-range electrostatics. PET-MAD's energies favour large dipoles more than r²SCAN's do, so it probably exaggerates differences between layers. The slab's free faces can set its gap. The melt's height is fixed by an assumed volume for each oxide, which the added thickness mostly repeats.", "note": "This is one small glass. Its step scatters from glass to glass by 0.6 to 1.2 V, depending on the layer, so only the mean of many is a prediction. A state's shares are as the DFT code divides it among the atoms, and another division would give other shares.", "zero_of_the_shifts": "The blank only adds HfO₂ to HfO₂, which should shift nothing, yet its vacuum step lies 0.26 ± 0.05 V from that of the stack with no layer, for an unknown cause. So the zero of these shifts is unsure by about that much, and those from the blank were mostly more negative than the measured ones.", "threshold_shift_of_all_cells_V": {"mean": -0.949, "standard_error": 0.081, "cells": 123, "mean_from_the_stack_with_no_layer": -0.672}, "r2SCAN": {"vacuum_step_hafnia_less_silica_eV": -1.001, "slab_gap_eV": 2.636, "highest_filled_state_shares": {"O": 0.37, "Si": 0.01, "Hf": 0.01, "Tl": 0.01, "Ag": 0.59}, "lowest_empty_state_shares": {"O": 0.33, "Si": 0.02, "Hf": 0.04, "Tl": 0.33, "Ag": 0.29}, "threshold_shift_V": 0.205, "largest_force_left_eV_per_angstrom": 0.084, "dopants": {"Ag": {"effective_coordination_number": 3.01, "oxygen_bond_angstrom": 2.261, "share_of_its_oxygens_on_Si": 0.5, "share_of_its_oxygens_on_Hf": 0.6}, "Tl": {"effective_coordination_number": 3.72, "oxygen_bond_angstrom": 2.797, "share_of_its_oxygens_on_Si": 0.64, "share_of_its_oxygens_on_Hf": 0.5}}, "Si_O_Si_bridges": 45, "oxygens_on_one_Si": 7, "O_O_bonds": 0}, "structure_from_the_learned_potentials": {"cell_angstrom": [10.5, 10.5, 29.0], "elements": "O Si O O Si O O O Si O O O Si Si O O Si O O Si Si Si O O O O O O O Si Si O O Si O Si Si O Si O O O O O O O Si O O Si O Si O Si O Si O O O Si O O O Si O O Si Si O O O O O O Hf O O Hf O Hf O Hf O O Hf O O O O O O Hf O O Hf Hf O O Hf O Hf O O O O O O Hf Hf Hf O Hf O Hf Hf O Hf O O O O Hf O O O Hf Hf O O Hf O O O Hf O O Hf O O O Hf O O O Tl Tl O O Tl Ag Tl O O Ag Ag Ag", "tags": "111010011110011110000000011011011100110100001000111110100110100100001011222122221211212122112121111122112111112221121122112212211222121112221221111111111111", "positions_angstrom": [[1.598, 8.011, 9.734], [0.78, 8.573, 11.013], [5.992, 6.155, 9.218], [5.727, 4.44, 7.428], [1.525, 5.772, 12.229], [9.86, 3.636, 6.028], [4.069, 10.345, 7.767], [7.423, 7.922, 10.556], [0.714, 2.633, 11.943], [6.855, 3.757, 9.726], [5.784, 6.209, 11.988], [3.89, 1.062, 5.425], [5.192, 7.603, 6.212], [5.006, 9.915, 13.172], [3.166, 5.673, 11.998], [3.201, 5.853, 9.226], [1.679, 6.409, 9.366], [2.062, 2.992, 5.777], [9.553, 6.292, 6.186], [6.739, 4.906, 8.586], [4.602, 10.347, 6.222], [10.162, 10.208, 6.654], [0.714, 2.523, 7.965], [4.682, 3.587, 5.34], [3.867, 2.398, 7.683], [2.994, 7.496, 16.177], [2.151, 1.871, 12.238], [0.279, 1.008, 5.857], [8.678, 1.969, 9.044], [8.489, 8.595, 9.526], [3.622, 2.554, 6.064], [1.013, 5.607, 10.568], [6.117, 0.456, 13.731], [5.953, 7.67, 11.25], [6.201, 0.14, 6.389], [4.479, 6.776, 9.056], [2.942, 6.247, 15.056], [0.428, 2.028, 10.418], [4.22, 1.172, 8.709], [3.122, 1.041, 9.883], [7.399, 4.626, 5.452], [4.439, 8.884, 5.515], [8.222, 4.952, 7.899], [5.248, 6.187, 5.418], [4.117, 0.204, 12.063], [1.017, 6.368, 7.894], [5.783, 4.693, 5.836], [9.318, 7.638, 8.522], [4.843, 4.121, 13.5], [4.546, 5.573, 12.874], [1.577, 9.926, 11.483], [2.716, 0.588, 11.387], [9.966, 2.081, 12.791], [8.778, 4.847, 6.353], [5.846, 8.758, 12.426], [7.301, 9.563, 6.892], [8.658, 9.953, 6.113], [0.905, 4.181, 12.458], [1.677, 6.021, 14.047], [10.303, 7.266, 7.278], [7.341, 1.717, 11.291], [10.142, 0.188, 8.208], [4.367, 7.405, 7.583], [7.189, 2.134, 9.751], [7.586, 9.566, 8.495], [0.325, 8.695, 6.624], [10.347, 1.604, 8.976], [0.586, 2.57, 6.349], [4.292, 6.52, 14.188], [6.732, 8.081, 6.49], [9.723, 9.071, 10.579], [4.678, 7.896, 10.237], [8.65, 9.446, 21.645], [5.15, 6.724, 21.844], [1.651, 8.198, 23.23], [10.184, 0.316, 19.947], [3.392, 1.802, 23.654], [10.397, 0.361, 22.124], [5.144, 4.194, 21.648], [10.397, 5.61, 22.131], [10.207, 8.258, 19.057], [5.152, 8.197, 23.235], [3.259, 5.483, 19.935], [8.474, 0.116, 17.869], [6.898, 0.36, 22.131], [3.094, 8.067, 19.206], [6.896, 1.799, 23.659], [8.107, 2.729, 18.692], [10.4, 9.493, 23.597], [1.648, 6.723, 21.842], [10.483, 5.661, 20.096], [9.877, 1.614, 18.439], [1.647, 1.474, 21.838], [7.003, 8.16, 19.394], [8.644, 2.946, 23.235], [1.293, 7.372, 19.676], [3.067, 0.137, 16.678], [6.316, 9.019, 15.801], [5.036, 9.098, 19.543], [5.236, 10.274, 17.934], [1.645, 2.945, 23.231], [6.904, 9.493, 23.607], [6.903, 1.686, 16.244], [0.84, 7.432, 12.193], [3.4, 7.054, 23.654], [4.008, 9.444, 14.326], [5.345, 5.216, 17.628], [6.663, 1.379, 18.223], [7.36, 0.036, 15.234], [3.613, 6.205, 17.892], [10.397, 1.799, 23.655], [3.398, 5.61, 22.129], [8.649, 6.724, 21.843], [4.355, 9.114, 16.27], [3.482, 1.192, 18.314], [8.647, 1.476, 21.842], [1.643, 4.251, 19.553], [5.067, 7.707, 17.853], [3.402, 9.496, 23.606], [10.402, 7.051, 23.658], [10.379, 3.22, 19.552], [8.652, 9.413, 19.529], [5.156, 9.444, 21.649], [5.148, 1.472, 21.845], [7.006, 5.432, 19.989], [8.651, 8.197, 23.232], [6.897, 5.609, 22.132], [9.074, 10.133, 14.437], [2.257, 2.696, 18.598], [3.397, 0.36, 22.128], [6.888, 4.242, 23.609], [1.654, 9.445, 21.645], [5.003, 2.407, 18.226], [5.144, 2.948, 23.234], [6.84, 0.191, 19.987], [0.248, 1.961, 16.785], [6.761, 6.42, 18.299], [8.639, 4.196, 21.651], [6.902, 7.05, 23.66], [1.645, 4.194, 21.648], [8.76, 4.488, 19.512], [10.39, 4.242, 23.605], [3.393, 4.245, 23.606], [1.532, 5.914, 18.209], [8.179, 3.867, 12.575], [2.861, 2.41, 14.954], [5.789, 1.418, 9.179], [3.058, 5.038, 16.144], [0.696, 9.07, 14.707], [5.455, 3.649, 15.887], [0.066, 4.749, 16.038], [8.496, 5.584, 17.84], [3.632, 0.139, 19.981], [5.636, 2.496, 12.434], [8.602, 0.068, 12.242], [10.302, 1.818, 14.819]]}, "structure_after_r2SCAN": {"cell_angstrom": [10.5, 10.5, 29.0], "elements": "O Si O O Si O O O Si O O O Si Si O O Si O O Si Si Si O O O O O O O Si Si O O Si O Si Si O Si O O O O O O O Si O O Si O Si O Si O Si O O O Si O O O Si O O Si Si O O O O O O Hf O O Hf O Hf O Hf O O Hf O O O O O O Hf O O Hf Hf O O Hf O Hf O O O O O O Hf Hf Hf O Hf O Hf Hf O Hf O O O O Hf O O O Hf Hf O O Hf O O O Hf O O Hf O O O Hf O O O Tl Tl O O Tl Ag Tl O O Ag Ag Ag", "tags": "111010011110011110000000011011011100110100001000111110100110100100001011222122221211212122112121111122112111112221121122112212211222121112221221111111111111", "positions_angstrom": [[1.587, 8.053, 9.699], [0.745, 8.625, 10.964], [5.979, 6.135, 9.238], [5.727, 4.44, 7.428], [1.401, 5.817, 12.168], [9.86, 3.636, 6.028], [4.069, 10.345, 7.767], [7.397, 7.915, 10.567], [0.68, 2.63, 11.931], [6.86, 3.75, 9.721], [5.667, 6.295, 12.085], [3.89, 1.062, 5.425], [5.192, 7.603, 6.212], [4.925, 9.946, 13.194], [3.055, 5.748, 11.996], [3.188, 5.876, 9.245], [1.669, 6.448, 9.357], [2.062, 2.992, 5.777], [9.553, 6.292, 6.186], [6.739, 4.906, 8.586], [4.602, 10.347, 6.222], [10.162, 10.208, 6.654], [0.714, 2.523, 7.965], [4.682, 3.587, 5.34], [3.867, 2.398, 7.683], [2.52, 7.581, 16.056], [2.129, 1.894, 12.227], [0.279, 1.008, 5.857], [8.67, 1.963, 9.046], [8.473, 8.592, 9.531], [3.622, 2.554, 6.064], [0.935, 5.642, 10.514], [5.958, 0.455, 13.905], [5.915, 7.717, 11.28], [6.201, 0.14, 6.389], [4.479, 6.776, 9.056], [2.58, 6.29, 15.009], [0.403, 2.021, 10.42], [4.22, 1.172, 8.709], [3.106, 1.071, 9.867], [7.399, 4.626, 5.452], [4.439, 8.884, 5.515], [8.222, 4.952, 7.899], [5.248, 6.187, 5.418], [4.11, 0.257, 12.043], [1.017, 6.368, 7.894], [5.783, 4.693, 5.836], [9.318, 7.638, 8.522], [4.722, 4.142, 13.463], [4.4, 5.62, 12.908], [1.56, 9.965, 11.442], [2.705, 0.62, 11.369], [9.957, 2.078, 12.808], [8.778, 4.847, 6.353], [5.827, 8.844, 12.42], [7.301, 9.563, 6.892], [8.658, 9.953, 6.113], [0.839, 4.19, 12.366], [1.402, 6.035, 13.931], [10.303, 7.266, 7.278], [7.337, 1.734, 11.312], [10.142, 0.188, 8.208], [4.367, 7.405, 7.583], [7.184, 2.12, 9.76], [7.586, 9.566, 8.495], [0.325, 8.695, 6.624], [10.347, 1.604, 8.976], [0.586, 2.57, 6.349], [4.032, 6.45, 14.284], [6.732, 8.081, 6.49], [9.692, 9.12, 10.555], [4.676, 7.914, 10.222], [7.903, 9.568, 21.598], [4.404, 6.845, 21.797], [0.905, 8.319, 23.183], [9.416, 0.441, 19.911], [2.646, 1.923, 23.607], [9.65, 0.483, 22.077], [4.397, 4.316, 21.601], [9.651, 5.732, 22.084], [9.455, 8.37, 19.044], [4.406, 8.318, 23.188], [2.531, 5.592, 19.896], [7.72, 0.185, 17.783], [6.152, 0.481, 22.084], [2.366, 8.166, 19.204], [6.15, 1.921, 23.612], [7.356, 2.847, 18.696], [9.654, 9.614, 23.55], [0.902, 6.844, 21.795], [9.76, 5.778, 20.046], [9.129, 1.714, 18.419], [0.9, 1.595, 21.791], [6.267, 8.292, 19.397], [7.898, 3.068, 23.188], [0.55, 7.468, 19.621], [2.499, 0.162, 16.48], [5.925, 9.008, 15.998], [4.27, 9.212, 19.519], [4.546, 10.378, 17.91], [0.898, 3.067, 23.184], [6.157, 9.614, 23.56], [6.293, 1.783, 16.276], [0.756, 7.476, 12.114], [2.653, 7.175, 23.607], [3.823, 9.404, 14.225], [4.697, 5.348, 17.622], [5.888, 1.535, 18.217], [7.062, 0.035, 15.589], [2.948, 6.301, 17.882], [9.65, 1.92, 23.608], [2.652, 5.732, 22.082], [7.903, 6.845, 21.796], [3.9, 9.184, 16.206], [2.709, 1.248, 18.166], [7.901, 1.598, 21.795], [0.928, 4.349, 19.508], [4.355, 7.822, 17.869], [2.656, 9.617, 23.558], [9.655, 7.172, 23.611], [9.663, 3.36, 19.428], [7.891, 9.519, 19.503], [4.409, 9.566, 21.602], [4.402, 1.594, 21.798], [6.303, 5.605, 19.933], [7.905, 8.318, 23.185], [6.151, 5.73, 22.085], [8.738, 10.196, 14.7], [1.578, 2.8, 18.591], [2.651, 0.481, 22.081], [6.141, 4.363, 23.562], [0.908, 9.566, 21.597], [4.205, 2.49, 18.095], [4.398, 3.069, 23.186], [6.137, 0.336, 19.954], [-0.341, 1.809, 16.846], [6.101, 6.591, 18.231], [7.892, 4.318, 21.604], [6.155, 7.171, 23.612], [0.898, 4.316, 21.601], [8.028, 4.61, 19.454], [9.643, 4.363, 23.558], [2.647, 4.366, 23.559], [0.835, 6.025, 18.133], [8.187, 4.049, 12.312], [2.718, 2.603, 14.813], [5.786, 1.412, 9.183], [2.473, 5.125, 16.144], [0.517, 9.422, 14.595], [5.164, 3.82, 15.906], [-0.351, 4.986, 15.964], [7.809, 5.696, 17.786], [2.886, 0.27, 19.892], [5.734, 2.518, 12.581], [8.456, 0.119, 12.489], [10.124, 1.965, 14.846]]}, "run_times": ["melt and quench of 2 cells with the learned potential PET-MAD, 64 runs (156 atoms): 1,989 to 6,281 s each on 4 vCPUs (AMD EPYC, Intel Xeon).", "r²SCAN relaxation, 124 runs (156 atoms): 122 to 889 s each on 16 vCPUs (AMD EPYC, Intel Xeon).", "HSE06 single point, 4 runs (156 atoms): 450 to 810 s each on 16 vCPUs (AMD EPYC, Intel Xeon)."]}